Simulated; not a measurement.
{"formula": "Sc2Rh5BeB2", "space_group": "P4/mbm", "property": "orbital make-up of the electronic states", "method": {"name": "r²SCAN, with Löwdin's projections of the states", "program": "our DFT code", "known_error": "In our tests on 61 crystals, our DFT code and VASP agreed within 0.05 eV on a centre and 1 point on a share nine times in ten, but another choice of orbitals often changes a share by 10 to 60% of itself, and typically moves a centre by 0.1 eV, or by 0.3 for an early metal's d and 0.7 for a metal's p."}, "notes": ["Our DFT code projects the states on free atoms' orbitals, made orthogonal by Löwdin's method, and our own script averages over energy, so counts and shares are approximate.", "A shell's centre is the mean energy of the middle 80% of its filled states, over all its element's atoms, and its marks are the means around their 10% and 90% points. Its count includes its share of the bonds, so a formally empty shell has one too.", "Energies are from the Fermi level, and states are counted down to −12 eV, or −17 for Sc 3d and B 2p. A shell may have gaps between its marks, so its centre is a mean and needn't be a level. Weight in a distant band can pull a mark far out, and the centre too.", "Densities of states are of both spins, and are converged to about 5%, except beside narrow peaks and in dips. Those at the Fermi level are averaged over about 0.1 eV, so beside a steep edge they take in its tail.", "The rest of the states lies in shells that aren't named, such as most elements' outer s, or in no orbital, as between the atoms. Most metals' empty p shells aren't projected on, so their neighbours' counts and shares take in part of that weight.", "The d shell of Sc is wide enough to take in part of the neighbours' states, so its weight in the filled states and at the Fermi level can be too high."], "values": {"filled_shells": {"Sc 3d": {"electrons_per_atom": 1.7, "centre_eV": -2.93, "lower_mark_eV": -5.9, "upper_mark_eV": -0.6}, "Rh 4d": {"electrons_per_atom": 8.2, "centre_eV": -3.17, "lower_mark_eV": -5.5, "upper_mark_eV": -1.3}, "B 2p": {"electrons_per_atom": 2.4, "centre_eV": -4.57, "lower_mark_eV": -6.4, "upper_mark_eV": -1.4}}, "states_at_the_fermi_level_per_eV_per_atom": 0.39, "mean_states_per_eV_per_atom_in_ranges_from_the_fermi_level": {"−1.5 to 0 eV": 0.52, "−0.3 to 0 eV": 0.36, "0 to 0.3 eV": 0.34, "0 to 1.5 eV": 0.4}, "shares_at_the_fermi_level_percent": {"Rh 4d": 49, "Sc 3d": 23, "B 2p": 10, "the rest": 18}, "states_at_the_fermi_level_per_eV_per_atom_of_its_element": {"Sc 3d": 0.45, "Rh 4d": 0.38, "B 2p": 0.19}}, "structure": {"cell": {"a": 9.167, "c": 2.976}, "sites": [["Sc", "4g", 0.1753, 0.6753, 0], ["Rh", "2c", 0, 0.5, 0.5], ["Rh", "8j", 0.069, 0.2099, 0.5], ["Be", "2a", 0, 0, 0], ["B", "4g", 0.372, 0.872, 0]], "relaxed_in": "r²SCAN", "starting_structure": "a calculated one from the Materials Cloud three-dimensional crystals database, as copied in the data set Massive Atomic Diversity"}, "ground_state": {"method": "r²SCAN", "program": "our DFT code", "energy_above_hull_meV_per_atom": 0, "magnetic_order": "none"}, "notes_on_the_results": {"notes": ["Within 1.5 eV of the Fermi level the density of states, per eV and atom and averaged over about 0.1 eV, is highest (1.26) at the lower end of that range. Within 1.5 eV of the Fermi level it is lowest (0.12) at +0.50 eV."]}, "run_times": {"this_property": ["Our DFT code, r²SCAN single point with density of states (20 atoms, 192 k-points, 1,078-point k-mesh for the density of states): 42 s on 16 vCPUs (AMD EPYC)."]}}